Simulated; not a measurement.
{"formula": "InGeO3", "space_group": "P-31m", "property": "electric field gradients and quadrupole couplings", "method": {"name": "r²SCAN", "program": "dft", "known_error": "In our tests on 74 crystals, 83 quadrupole couplings of various elements lay typically 10% from the measured ones, and within 25% four times in five, though small ones can be far off."}, "notes": ["The gradients are for atoms at rest. Vzz is the tensor's principal value of largest size. A coupling is the size of eQVzz/h, for the isotope's tabulated quadrupole moment Q (Stone, IAEA, INDC(NDS)-0833, 2021).", "Spin–orbit coupling is left out, which can move the gradients at and beside In. In our tests it moved some heavy elements' by next to nothing, and Bi's in Bi₂Se₃ by over half.", "The remaining notes are on the crystal's structure and ground state.", "The gap of an oxide of Zn, Cd, In or tetravalent Sn in r²SCAN is often half the real one."], "structure": {"cell": {"a": 5.316, "c": 5.959}, "sites": [["In", "2c", "1/3", "2/3", 0], ["Ge", "2e", 0, 0, 0.2967], ["O", "6k", 0.317, 0, 0.1973]], "relaxed_in": "r²SCAN", "starting_structure": "a calculated one from the Alexandria database"}, "values": {"sites": {"In": {"Vzz_1e21_V_per_m2": 2.28, "asymmetry": 0.0, "Vzz_axis": "along c", "isotope": "115In", "quadrupole_coupling_size_MHz": 42.6, "highest_NQR_line_MHz": 7.1}, "Ge": {"Vzz_1e21_V_per_m2": -6.13, "asymmetry": 0.0, "isotope": "73Ge", "quadrupole_coupling_size_MHz": 29.0, "highest_NQR_line_MHz": 4.84}, "O": {"Vzz_1e21_V_per_m2": 10.1, "asymmetry": 0.74, "isotope": "17O", "quadrupole_coupling_size_MHz": 6.24, "highest_NQR_line_MHz": 1.72}}}, "ground_state": {"method": "r²SCAN", "program": "dft", "energy_above_hull_meV_per_atom": 82, "magnetic_order": "none"}, "notes_on_the_results": {"notes": ["By Löwdin's projections, In's p orbital along the axis of Vzz holds 0.37 electrons, and the two across it 0.39 each on average. These counts move charge from anions to cations, so they compare only between sites with like neighbours, and to about 0.03 electron. In our tests an imbalance of under 0.2 electron followed the gradient poorly."]}, "run_times": {"this_property": ["r²SCAN single point with electric field gradients (10 atoms, 7×7×7 k-mesh): 6 s on 4 vCPUs (AMD EPYC).", "r²SCAN single point (10 atoms, 7×7×7 k-mesh): 8 s on 4 vCPUs (AMD EPYC).", "Together these used 56 vCPU-seconds."]}}